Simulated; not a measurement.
{"formula": "Zr5AgPb3", "space_group": "P6_3/mcm", "property": "Bader charges", "method": {"name": "r²SCAN, with Bader's analysis of the density", "program": "our DFT code", "known_error": "In our tests on over 100 crystals, our DFT code's and VASP's mean charges of an element differed by 0.01 e in the median, and by about 0.3 e at most, in perchlorates, where our DFT code's match a calculation with all the electrons."}, "notes": ["Sites are numbered by element in the order of the structure's list, and are given only where an element's atoms differ by 0.05 e or more.", "A Bader charge is not an oxidation state: in a salt it's usually smaller, and in an alloy it also counts how the atoms share the space.", "Our own script averages the atoms' charges, and gives any maximum of the density on a bond between two like atoms of a non-metal or metalloid to those atoms.", "Electrons between the atoms, as in an electride, count as an atom's unless the density has a maximum there.", "The values leave out spin–orbit coupling."], "values": {"mean_charges_e": {"Zr": 1.12, "Ag": -1.03, "Pb": -1.52}, "charges_of_unlike_sites_e": {"Zr1": 0.89, "Zr2": 1.27}, "mean_basin_volumes_Å3": {"Zr": 17.6, "Ag": 22.5, "Pb": 30.5}}, "structure": {"cell": {"a": 8.839, "c": 5.971}, "sites": [["Zr", "4d", "1/3", "2/3", 0], ["Zr", "6g", 0.2796, 0, 0.25], ["Ag", "2b", 0, 0, 0], ["Pb", "6g", 0.622, 0, 0.25]], "relaxed_in": "r²SCAN", "starting_structure": "a calculated one from the Materials Project"}, "ground_state": {"method": "r²SCAN", "program": "our DFT code", "energy_above_hull_meV_per_atom": 0, "magnetic_order": "none"}, "run_times": {"this_property": ["Our DFT code, r²SCAN single point with Bader charges (18 atoms, 324 k-points): 22 s on 16 vCPUs (AMD EPYC)."]}}